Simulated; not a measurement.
{"property": "formation energy and charge levels of a defect in a 2D semiconductor or insulator", "host": "monolayer GeS (puckered)", "formula": "GeS", "defect": "I on a site of S", "symbol": "I_S", "series": ["Atoms on a site of S, in monolayer GeS, with what is put in changing", "Monolayers with I on the site of an anion, with the host changing"], "method": "Plane-wave PAW DFT in our DFT code, on a free-standing monolayer that repeats only in its plane, with no symmetry and no vibrations. r²SCAN+rVV10 made 81 rough relaxations in a cell of 48 sites at one k-point, from different sites, remade bonds, random moves and net spins, and from the lowest neutral shapes among 120 relaxations in a learned potential. The search had no starts from the learned potential PET-MAD. In 3,051 other cases its starts gave a neutral form over 0.1 eV (4% of a typical gap) below the other first starts' in 1.0%, and such a form of another defect in 2.4%. That test covered only neutral states. r²SCAN+rVV10 relaxed the lowest few at each charge in the main cell of 100 sites at Γ, and HSE06, which has no dispersion here, relaxed the lowest few of those, and each charge's shape at the next. r²SCAN+rVV10 also tried HSE06's lowest. rev-vdW-DF2 relaxed only r²SCAN+rVV10's lowest, or failing that HSE06's. Each of these three functionals has its own lattice, which is held. Forces were brought under 0.025 eV/Å. The charges from −2 to +2 were tried. The screened hybrid is a single point on HSE06's structure. It is r²SCAN with a share of exact exchange that follows the sheet's calculated screening, from 12% at short range to 100% at long range. Spin–orbit coupling is only in the values that name it, which are single points with any moment along the normal. Each listed charge's lowest state in the main cell was tested by our DFT code's search for lower electronic states. A charged cell is corrected to a lone defect by our own form of the dielectric-slab correction (after Komsa and others, Phys. Rev. X 4, 031044), with r²SCAN+rVV10's static polarisabilities and the far atoms' potentials.", "lab_check_and_known_error": "This kind missed its lab check for levels, sites and ionisation energies, and passed it for the type of doping. The levels were measured by tunnelling in Mo and W dichalcogenides on substrates, while these sheets are free, and are themselves uncertain by 0.1 to 0.35 eV. With spin–orbit shifts added, HSE06's one-electron levels missed 21 measured depths by 0.30 eV on average (14% of the gap, against a mark of 10%), mostly by being shallower, and ordered 87% of clearly different pairs rightly. Its charge transition levels missed 12 by 0.29 eV (15%), the screened hybrid's by 0.27 (14%), and both ordered only 55% rightly. HSE06 had the measured type of doping in 24 of 26 cases, and the site, shape or spin in 10 of 14, some of them measured on thicker crystals, and two hosts' ionisation energies missed by 3% on average. Before doubtful measurements were set aside those were 25 of 29, 10 of 15 and, for three hosts, 6%. No formation energy was checked against a measurement. In r²SCAN+rVV10, and mostly in Mo and W dichalcogenides, a cell about twice as large moved formation energies and levels by 0.02 eV on average (under 1% of the mean energy or gap), though a shallow carrier's can move by 0.2. In that functional VASP repeated 49 formation energies to 0.02 eV on average (0.7% of their mean size), and 99 levels to under 0.01 eV (0.3% of the gap). In 59 cases from across this kind, a search with three times the starts found an HSE06 state that was over 0.1 eV lower (4% of a typical gap) at 10 of 195 charges, by up to 0.85 eV, though at none in a Mo or W dichalcogenide.", "definitions": "A defect counts as named while its guests stay near their sites and no other atom leaves its own by most of a bond. Other defects of the same atoms, such as swaps, weren't searched in full. Charge transition levels are thermodynamic, between the lowest shapes and spins found at each charge, and include the weakly screened energy of charging a sheet in vacuum. Of the band gaps, only the screened hybrid's and G₀W₀'s have that energy too, so a level just beyond another method's edge (a negative depth) can be inside a free sheet's gap. The screened hybrid's depths can be a few tenths of an eV too large, as its gap is mostly wider than G₀W₀'s and lacks spin–orbit coupling. A substrate or a dielectric would narrow the gap, and make donors and acceptors shallower. A carrier spreads over the cell if its mean weight on the outer half of the atoms is over 60% of that on all. A charge that is only such a carrier isn't counted, and a method that doesn't hold a charge has no value for its levels. A defect that is positive at mid-gap acts as a donor, and one that is negative as an acceptor, while a neutral one may still be a deep trap. There two charges are given where a level lies within 0.1 eV, and a neutral defect's spread carrier counts as given up. The screening length is 2π times the in-plane polarisability. One-electron levels are Kohn–Sham eigenvalues above that method's valence band, aligned by the far atoms with no charge correction. They're among the ten bands on either side of the last filled one, less those that spread over the cell. Without spin or spin–orbit coupling each holds two electrons. HSE06's solid reservoirs have r²SCAN+rVV10's cells, which are scaled to its own minimum unless they hold layers, chains or molecules. In a limit that is rich in one of the host's elements, the monolayer sets the other's, and no further compound is considered. A method in which the monolayer is unstable against its elements has no such limits. Heights count from the bent sheet, and nearest atoms are in Å from the defect's middle, with z along the normal. Moments are Hirshfeld's. A small v is a vacancy.", "notes": ["I_S(-1) bends or strains the whole cell, so its energy depends on the cell's size.", "At the charge +2, r²SCAN+rVV10 didn't hold a further hole at the defect.", "In the screened hybrid the charge -2 is stable over less than 0.15 eV, which is within the method's error."], "host_values": {"lattice_constants_Å": {"HSE06": [3.543, 4.653], "r²SCAN+rVV10": [3.533, 4.606], "rev-vdW-DF2": [3.67, 4.376]}, "bonds_in_HSE06_Å": {"Ge–S": [2.4, 2.41]}, "band_gap_eV": {"HSE06": 2.46, "screened hybrid": 3.46, "r²SCAN+rVV10": 1.98, "rev-vdW-DF2": 1.65, "r²SCAN+rVV10 with spin–orbit coupling": 1.96, "G₀W₀ from r²SCAN, on HSE06's structure": 3.44}, "valence_band_from_the_vacuum_eV": {"HSE06": -5.59, "screened hybrid": -6.14, "r²SCAN+rVV10": -5.34, "rev-vdW-DF2": -5.16, "r²SCAN+rVV10 with spin–orbit coupling": -5.34}, "static_screening_length_in_r²SCAN+rVV10_Å": 34.8, "carriers_trapped_by_the_perfect_sheet": {"about": "In the same cells and methods, the sheet with no defect was searched for a pair of holes or of electrons that traps itself, from joined atoms and broken bonds, and in HSE06 for a single carrier, from a few distortions. A positive depth means that they are lower trapped than in the band, and a negative one that the state is metastable. No barrier to trapping was calculated, and none of this was checked against a measurement.", "states": [{"carriers": "an electron", "structure_in_HSE06": "No bond is made or broken. The sheet bends by 0.1 Å across the cell. The largest moment is 0.28 μB, on Ge.", "transition": "(0/-1)", "below_the_conduction_band_eV": {"HSE06": -0.33, "screened hybrid": 0.19}}, {"carriers": "two electrons", "structure_in_HSE06": "One S lies 0.87 Å outwards and 0.64 Å sideways from a site of S, with 2 Ge at 2.31 Å. From it, that site's other neighbours are 1 Ge at 3.06 Å. Of the host's atoms, these have drawn apart: Ge–S from 2.41 to 3.12 Å and Ge–S from 2.41 to 3.13 Å. The sheet bends by 0.4 Å across the cell.", "transition": "(0/-2)", "below_the_conduction_band_eV": {"HSE06": -0.29, "screened hybrid": 0.2, "r²SCAN+rVV10": -0.5}}, {"carriers": "a hole", "structure_in_HSE06": "No bond is made or broken. The sheet bends by 0.2 Å across the cell. The largest moment is 0.40 μB, on Ge.", "transition": "(+1/0)", "above_the_valence_band_eV": {"HSE06": -0.45, "screened hybrid": 0.01}}, {"carriers": "two holes", "structure_in_HSE06": "One S lies 0.40 Å outwards and 1.13 Å sideways from a site of S, with 3 Ge at 2.27, 2.50 and 2.58 Å. From it, that site's other neighbours are 1 Ge at 4.03 Å. The sheet bends by 0.5 Å across the cell.", "transition": "(+2/0)", "above_the_valence_band_eV": {"HSE06": -0.61, "screened hybrid": -0.24, "r²SCAN+rVV10": -0.97}}]}, "formation_energy_eV_per_formula_unit": {"HSE06": -0.44, "r²SCAN+rVV10": -0.32, "rev-vdW-DF2": -0.46}}, "formation_energy_when_neutral_eV": {"from solid I (Cmce) and α-S": {"HSE06": 1.5, "r²SCAN+rVV10": 1.62, "rev-vdW-DF2": 1.54}, "on the two limits": "They are lower bounds, since a guest's own compounds with the host's elements may form first, which can raise them by several eV.", "Ge-rich, with I from solid I (Cmce)": {"HSE06": 1.05, "r²SCAN+rVV10": 1.29, "rev-vdW-DF2": 1.08}, "S-rich, with I from solid I (Cmce)": {"HSE06": 1.5, "r²SCAN+rVV10": 1.62, "rev-vdW-DF2": 1.54}}, "charge_with_the_Fermi_level_at_mid_gap": {"HSE06": "+1 or 0", "screened hybrid": "+1 or 0", "r²SCAN+rVV10": "+1 or 0", "rev-vdW-DF2": "+1"}, "charges_stable_within_the_gap": {"HSE06": [1, 0, -1], "screened hybrid": [1, 0, -1, -2]}, "charge_transition_levels": [{"transition": "(+1/0)", "from_the_vacuum_eV": {"HSE06": -4.33, "screened hybrid": -4.4, "r²SCAN+rVV10": -4.4, "rev-vdW-DF2": -4.12, "r²SCAN+rVV10 with spin–orbit coupling": -4.41}, "above_the_valence_band_eV": {"HSE06": 1.26, "screened hybrid": 1.74, "r²SCAN+rVV10": 0.94, "rev-vdW-DF2": 1.03, "r²SCAN+rVV10 with spin–orbit coupling": 0.93}, "below_the_conduction_band_eV": {"HSE06": 1.2, "screened hybrid": 1.72, "r²SCAN+rVV10": 1.04, "rev-vdW-DF2": 0.62, "r²SCAN+rVV10 with spin–orbit coupling": 1.03}}, {"transition": "(0/-1)", "caution": "Some of these results are doubtful; see the notes after them.", "from_the_vacuum_eV": {"HSE06": -3.92, "screened hybrid": -3.96, "r²SCAN+rVV10": -3.94, "rev-vdW-DF2": -3.98, "r²SCAN+rVV10 with spin–orbit coupling": -3.94}, "above_the_valence_band_eV": {"HSE06": 1.67, "screened hybrid": 2.18, "r²SCAN+rVV10": 1.4, "rev-vdW-DF2": 1.17, "r²SCAN+rVV10 with spin–orbit coupling": 1.4}, "below_the_conduction_band_eV": {"HSE06": 0.78, "screened hybrid": 1.28, "r²SCAN+rVV10": 0.58, "rev-vdW-DF2": 0.48, "r²SCAN+rVV10 with spin–orbit coupling": 0.56}, "notes_on_the_results": {"caution": ["At the charge -1 the same atoms were 0.4 eV lower as another defect, in HSE06, which isn't counted."]}}, {"transition": "(-1/-2)", "caution": "Some of these results are doubtful; see the notes after them.", "from_the_vacuum_eV": {"HSE06": -2.81, "screened hybrid": -2.94, "r²SCAN+rVV10": -2.86, "rev-vdW-DF2": -2.81, "r²SCAN+rVV10 with spin–orbit coupling": -2.86}, "above_the_valence_band_eV": {"HSE06": 2.78, "screened hybrid": 3.2, "r²SCAN+rVV10": 2.48, "rev-vdW-DF2": 2.35, "r²SCAN+rVV10 with spin–orbit coupling": 2.47}, "below_the_conduction_band_eV": {"HSE06": -0.32, "screened hybrid": 0.26, "r²SCAN+rVV10": -0.5, "rev-vdW-DF2": -0.69, "r²SCAN+rVV10 with spin–orbit coupling": -0.52}, "notes_on_the_results": {"caution": ["In HSE06 and the screened hybrid the perfect sheet's own level for trapped electrons is deeper than this one or within 0.2 eV of it, so in this step the defect holds them little better, if at all. At the charge -1 the same atoms were 0.4 eV lower as another defect, in HSE06, which isn't counted."]}}], "agreement_of_the_methods": "HSE06, r²SCAN+rVV10 and rev-vdW-DF2 agree on the sign of the formation energy from the elements, and span 0.12 eV, or 7% of the largest. HSE06, screened hybrid, r²SCAN+rVV10 and rev-vdW-DF2 agree on its charge at mid-gap, though a level lies close to there. From the vacuum, the 4 functionals' (+1/0) levels span 0.28 eV, or 11% of HSE06's gap. From the vacuum, the 4 functionals' (0/-1) levels span 0.06 eV, or 2% of HSE06's gap. From the vacuum, the 4 functionals' (-1/-2) levels span 0.13 eV, or 5% of HSE06's gap.", "states": [{"charge": 1, "method": "HSE06", "net_spin_μB": 0, "structure": "One I lies 0.61 Å outwards from a site of S, with 3 Ge at 2.89 (×2) and 2.93 Å. The sheet bends by 0.2 Å across the cell.", "Bader_charges_e": ["I -0.35"], "one_electron_levels_in_the_gap_eV": {"HSE06": ["2.25: empty, 63% on Ge, 31% on S, 5% on I", "2.33: empty, 70% on Ge, 23% on S, 7% on I"], "r²SCAN+rVV10 with spin–orbit coupling": ["1.74 (×2): empty", "1.79 (×2): empty"]}, "charge_correction_eV": 0.68, "nearest_atoms": ["I 0.00 0.00 1.79", "Ge 0.00 -0.77 -1.03", "Ge 2.12 1.94 1.52", "Ge -2.13 1.94 1.52", "S -1.77 -2.29 -0.79", "S 1.77 -2.29 -0.79", "S 1.77 2.31 -0.78", "S -1.77 2.31 -0.78", "S -3.63 0.11 1.18", "S 3.63 0.11 1.18", "Ge 1.79 -3.18 1.47", "Ge -1.79 -3.18 1.47"], "next_states_found": [{"higher_by_eV": {"HSE06": 0.17}, "net_spin_μB": 0, "structure": "One Ge lies 1.14 Å inwards and 1.12 Å sideways from a site of Ge, with 2 S at 2.28 and 2.30 Å, 1 I at 2.63 Å and 1 Ge at 2.67 Å. One I lies 1.50 Å outwards and 1.05 Å sideways from a site of S, with 2 Ge at 2.63 and 2.96 Å. From it, that site's other neighbours are 1 Ge at 4.68 Å. Those two sites are 2.41 Å apart. The sheet bends by 0.4 Å across the cell."}]}, {"charge": 0, "method": "HSE06", "net_spin_μB": 1, "structure": "One Ge lies 0.96 Å inwards and 0.92 Å sideways from a site of Ge, with 2 S at 2.39 Å and 1 Ge at 2.70 Å. One I lies 1.92 Å outwards and 0.36 Å sideways from a site of S, with 1 Ge at 2.71 Å. From it, that site's other neighbours are 1 Ge at 4.68 Å. Those two sites are 2.41 Å apart. The sheet bends by 0.4 Å across the cell.", "largest_moments_μB": ["Ge 0.37", "Ge 0.28", "I 0.08", "S 0.08"], "Bader_charges_e": ["Ge +0.69", "I -0.44"], "one_electron_levels_in_the_gap_eV": {"HSE06": ["0.50: up, filled, 64% on Ge, 26% on S, 11% on I", "1.69: down, empty, 71% on Ge, 22% on S, 7% on I"], "r²SCAN+rVV10 with spin–orbit coupling": ["0.46: filled", "1.26: empty"]}, "nearest_atoms": ["Ge -0.55 0.21 0.33", "I 0.98 -0.48 3.04", "S -1.05 1.86 -1.33", "S -2.73 -0.74 0.66", "Ge 0.52 -1.47 -1.51", "Ge 2.91 1.14 2.03", "S 2.36 1.47 -0.34", "S 2.32 -2.72 -0.61", "Ge -4.43 0.93 1.10", "S -2.85 3.97 0.96", "Ge -2.91 -1.58 -1.58", "Ge -1.13 -3.71 1.12", "S 0.64 4.04 1.12", "Ge 2.36 -3.78 1.56", "Ge 0.88 3.25 -1.13"], "next_states_found": [{"higher_by_eV": {"HSE06": 0.22}, "net_spin_μB": 1, "structure": "One I lies 0.66 Å outwards and 0.21 Å sideways from a site of S, with 2 Ge at 2.82 and 2.85 Å. From it, that site's other neighbours are 1 Ge at 3.37 Å. Of the host's atoms, these have drawn together: Ge–Ge from 3.54 to 2.76 Å. The sheet bends by 0.3 Å across the cell."}, {"higher_by_eV": {"HSE06": 0.24}, "net_spin_μB": 1, "structure": "One I lies 0.98 Å outwards and 0.06 Å sideways from a site of S, with 2 Ge at 2.80 Å. From it, that site's other neighbours are 1 Ge at 3.82 Å. The sheet bends by 0.2 Å across the cell."}]}, {"charge": -1, "method": "HSE06", "net_spin_μB": 0, "structure": "One I lies 2.20 Å outwards and 0.64 Å sideways from a site of S, with 1 Ge at 2.68 Å. From it, that site's other neighbours are 2 Ge at 3.43 and 4.74 Å. Of the host's atoms, these have drawn together: Ge–Ge from 3.91 to 2.72 Å. The sheet bends by 0.5 Å across the cell.", "Bader_charges_e": ["I -0.48"], "one_electron_levels_in_the_gap_eV": {"HSE06": ["1.03: filled, 79% on Ge, 18% on S"], "r²SCAN+rVV10 with spin–orbit coupling": ["0.97 (×2): filled"]}, "charge_correction_eV": 0.73, "nearest_atoms": ["I 0.32 0.01 3.53", "Ge -1.65 0.95 0.88", "Ge -0.51 -0.51 -1.11", "Ge 2.01 1.70 2.31", "S 1.37 2.04 -0.07", "S 1.31 -2.03 -0.42", "Ge -2.11 -2.96 1.09", "S -3.79 -0.21 0.80", "S -2.06 2.35 -1.12", "Ge 1.37 -3.16 1.67", "S -2.08 -2.41 -1.22", "S 3.49 -0.06 1.59"], "next_states_found": [{"higher_by_eV": {"HSE06": 0.22}, "net_spin_μB": 0, "structure": "One I lies 2.02 Å outwards and 0.89 Å sideways from a site of S, with 4 Ge at 3.20, 3.22, 3.24 and 3.30 Å. From it, that site's other neighbours are 1 Ge at 4.21 Å. Around a taken site of S, Ge–Ge has closed from 3.91 to 3.12 Å and Ge–Ge has closed from 3.91 to 3.13 Å. Of the host's atoms, these have drawn together: Ge–Ge from 3.54 to 2.74 Å. The sheet bends by 0.3 Å across the cell."}]}, {"charge": -2, "method": "HSE06", "net_spin_μB": 1, "structure": "One Ge lies 0.33 Å outwards and 0.14 Å sideways from a site of S, with 2 Ge at 2.57 and 2.61 Å and 1 I at 2.71 Å. One I lies 2.60 Å beyond the sheet's outer plane of atoms, in line with a site of Ge on the sheet's far side along the normal, with 1 Ge at 2.71 Å. A site of Ge is empty, and around it S–S is 3.70 Å, against 3.54 Å in the perfect sheet. Those two sites are 2.40 Å apart. The sheet bends by 0.3 Å across the cell.", "largest_moments_μB": ["Ge 0.48", "Ge 0.12", "I 0.08", "Ge 0.08"], "Bader_charges_e": ["Ge +0.19", "I -0.54"], "one_electron_levels_in_the_gap_eV": {"HSE06": ["0.20: up, filled, 62% on S, 37% on Ge", "0.56: up, filled, 71% on Ge, 27% on S", "1.00: up, filled, 68% on Ge, 22% on S, 10% on I", "0.22: down, filled, 62% on S, 37% on Ge", "0.71: down, filled, 73% on Ge, 25% on S", "2.25: down, empty, 70% on Ge, 22% on S, 8% on I"], "r²SCAN+rVV10 with spin–orbit coupling": ["0.22 (×2): filled", "0.57: filled", "0.70: filled", "1.04: filled", "1.89: empty"]}, "charge_correction_eV": 2.84, "nearest_atoms": ["Ge -0.43 -0.22 1.38", "I -0.77 -1.15 3.90", "S 1.11 2.00 -0.64", "Ge -0.54 -1.07 -1.08", "Ge -2.46 1.34 1.55", "S 3.04 -0.66 1.05", "Ge 1.17 -3.11 1.06", "S -2.37 2.06 -0.76", "Ge -2.33 -3.22 1.09", "Ge 4.64 1.00 1.40", "S 2.95 4.38 1.15", "S -4.11 -0.39 1.01", "S -0.61 4.43 1.14", "Ge 2.81 3.49 -1.14", "Ge -0.52 3.55 -1.16", "S -2.35 -2.65 -1.21"]}], "lowest_neutral_shapes_of_the_search": [{"method": "r²SCAN+rVV10, roughly, in the small cell", "above_the_lowest_eV": 0.0, "net_spin_μB": 1, "structure": "One Ge lies 0.99 Å inwards and 0.87 Å sideways from a site of Ge, with 2 S at 2.39 and 2.41 Å, 1 Ge at 2.69 Å and 1 I at 3.10 Å. One I lies 1.79 Å outwards and 0.29 Å sideways from a site of S, with 2 Ge at 2.74 and 3.10 Å. From it, that site's other neighbours are 1 Ge at 4.49 Å. Those two sites are 2.41 Å apart. The sheet bends by 0.3 Å across the cell."}, {"method": "r²SCAN+rVV10, roughly, in the small cell", "above_the_lowest_eV": 0.14, "net_spin_μB": 1, "structure": "One I lies 0.93 Å outwards from a site of S, with 2 Ge at 2.80 Å. From it, that site's other neighbours are 1 Ge at 3.75 Å."}, {"method": "r²SCAN+rVV10, roughly, in the small cell", "above_the_lowest_eV": 0.22, "net_spin_μB": 1, "structure": "One I lies 0.62 Å outwards and 0.17 Å sideways from a site of S, with 2 Ge at 2.80 and 2.86 Å. From it, that site's other neighbours are 1 Ge at 3.29 Å. Of the host's atoms, these have drawn together: Ge–Ge from 3.53 to 2.74 Å."}, {"method": "r²SCAN+rVV10, roughly, in the small cell", "above_the_lowest_eV": 0.38, "net_spin_μB": 1, "structure": "One I lies 1.31 Å outwards and 0.71 Å sideways from a site of S, with 1 Ge at 2.83 Å. From it, that site's other neighbours are 2 Ge at 3.41 Å. The sheet bends by 0.3 Å across the cell."}], "run_times": ["r²SCAN+rVV10 single point in our DFT code (48 atoms): 17 s on 4 vCPUs (AMD EPYC).", "r²SCAN+rVV10 rough relaxations of the search, up to eight in turn, in our DFT code, 16 runs (48 atoms): 82 to 6,135 s each on 4 vCPUs (AMD EPYC 9755).", "relaxations with a learned potential, and not DFT (48 atoms): 5 s on one shared H100.", "r²SCAN+rVV10 single point in our DFT code, 6 runs (100 atoms): 32 to 122 s each on 16 vCPUs (AMD EPYC, AMD EPYC 9755, Intel Xeon).", "r²SCAN+rVV10 relaxation in our DFT code, 12 runs (100 atoms): 106 to 428 s each on 16 vCPUs (AMD EPYC 9755, Intel Xeon 6975P-C).", "HSE06 single point in our DFT code (100 atoms): 12 s on one H200.", "HSE06 relaxation in our DFT code, 16 runs (100 atoms): 11 to 28 s each on one H100.", "HSE06 search for a lower electronic state in our DFT code, 4 runs (100 atoms): 26 to 34 s each on one H100.", "r²SCAN+rVV10 search for a lower electronic state in our DFT code, 4 runs (100 atoms): 206 to 344 s each on 16 vCPUs (AMD EPYC 9755).", "screened hybrid single point in our DFT code (100 atoms): 23 s on one H200.", "screened hybrid single point with a search for a lower electronic state in our DFT code, 4 runs (100 atoms): 37 to 96 s each on one H100.", "rev-vdW-DF2 single point in our DFT code (100 atoms): 49 s on 16 vCPUs (Intel Xeon).", "rev-vdW-DF2 relaxation with a search for a lower electronic state in our DFT code, 4 runs (100 atoms): 114 to 376 s each on 16 vCPUs (AMD EPYC 9755, Intel Xeon 6975P-C).", "r²SCAN+rVV10 spin–orbit single point in our DFT code (100 atoms): 9 s on one H200.", "r²SCAN+rVV10 spin–orbit single point with a search for a lower electronic state in our DFT code, 4 runs (100 atoms): 11 to 32 s each on one H100."]}